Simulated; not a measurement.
{"formula": "BaAs2", "space_group": "Pc", "property": "point defect", "of": {"defect": "Te on As's site", "site": ["As", "2a", 0.898, 0.3467, 0.7138]}, "method": {"name": "r²SCAN+rVV10 supercell at one k-point, searched from several starting structures in PBEsol, corrected for its size, and set against HSE06's band edges", "program": "VASP 6.6.1, with our DFT code for the band edges and the permittivity, and pydefect 0.10.1 for the correction", "known_error": "Twenty donors' levels were 0.15 eV from measured ones on average, but the seven deeper than 0.1 eV were 0.4 off and the worst 1.4; formation energies were 0.5 eV off for Schottky and Frenkel pairs, nearly all in halides, and a like calculation of neutral oxygen vacancies was 0.8 eV off."}, "caution": "Some of these results are doubtful; see the notes after them.", "values": {"host_band_gap_eV": 0.82, "stable_charges": [1, 0, -1], "transition_levels": [{"charges": "+1/0", "above_valence_band_eV": 0.58, "below_conduction_band_eV": 0.25}, {"charges": "0/-1", "above_valence_band_eV": 0.62, "below_conduction_band_eV": 0.21}], "formation_energy_with_fermi_level_at_valence_band_top_eV": {"+1": 1.3, "0": 1.88, "-1": 2.49, "-2": 3.58, "-3": 4.73}, "formation_energy_with_fermi_level_in_mid_gap_eV": 1.71, "growth_for_these_energies": {"favours_the_defect": "most", "chemical_potentials_from_elements_at_0_K_eV": {"Te": -1.65, "As": -0.2}, "in_equilibrium_with": ["solid BaAs₃ from the Materials Project", "solid BaTe from the Materials Project"]}, "unpaired_electrons": {"+1": 0, "0": 1, "-1": 0}, "capture_of_a_carrier": {"charge_before": 0, "captures": "hole", "zero_phonon_line_eV": 0.58, "relaxation_energy_eV": 0.26, "mean_phonon_energy_meV": 13, "huang_rhys_factor": 19.5, "classical_barrier_to_nonradiative_capture_eV": 0.1, "emission_peak_if_radiative_eV": 0.32, "emission_width_at_300_K_eV": 0.27}}, "structure": {"cell": {"a": 6.58, "b": 12.606, "c": 8.099, "beta": 127.96}, "sites": [["Ba", "2a", 0, 0.0771, 0], ["Ba", "2a", 0.2791, 0.2741, 0.5697], ["Ba", "2a", 0.5516, 0.4163, 0.2027], ["As", "2a", 0.1051, 0.4885, 0.2394], ["As", "2a", 0.4305, 0.0777, 0.9055], ["As", "2a", 0.5727, 0.1083, 0.4622], ["As", "2a", 0.7189, 0.155, 0.2526], ["As", "2a", 0.8529, 0.3439, 1.0026], ["As", "2a", 0.898, 0.3467, 0.7138]], "relaxed_in": "r²SCAN+rVV10", "starting_structure": "a measured one from the Crystallography Open Database"}, "ground_state": {"method": "r²SCAN+rVV10", "program": "our DFT code", "energy_above_hull_meV_per_atom": 0, "magnetic_order": "none"}, "notes_on_the_results": {"notes": ["Charges from +1 to −3 were calculated, in a supercell of 54 atoms whose images lie 10.4 Å apart. There, at one mean-value k-point, away from Γ, VASP relaxed 22 defect structures with PBEsol, and then, with r²SCAN+rVV10, the best at each charge that the defect held. A relaxation stops, often at its first step in the second functional, once it is predicted to gain under 4 meV more in the first or 8 meV in the second, and that gain is counted. One that runs out of steps may have up to 50 meV left. The size correction (after Kumagai and Oba) uses a static permittivity of 16 to 22 by axis. Of three sites it is on the one that is lowest at a charge of +1, by 0.01 and 0.30 eV in PBEsol. Its other charges were started only there, and on another site its levels may differ. Of the six sites that As has, only three were calculated.", "Aligned by the mean electrostatic potential, HSE06's valence-band top lies 0.19 eV below r²SCAN+rVV10's, and its conduction-band bottom 0.13 eV above r²SCAN+rVV10's, whose gap is 0.50 eV with the supercell's settings. Unless it is said below, a deep level stays put while those edges move, so its depth changes by that edge's shift.", "At a charge of +1, it has 2 As at 2.64 to 2.86 Å, where As had 2 As at 2.42 to 2.53 Å. At a charge of 0, with one unpaired electron and 49% of the atoms' spin on one As and one Te, it has 3 As at 2.73 to 3.31 Å, where As had 2 As at 2.42 to 2.53 Å, and lies 0.3 Å off the site. At a charge of −1, it has 3 As at 2.72 to 3.17 Å, where As had 2 As at 2.42 to 2.53 Å, and lies 0.6 Å off the site.", "At a charge of 0 the defect can capture a hole from the valence-band top, which frees 0.58 eV. The atoms then move, by 5.3 amu^½ Å in mass-weighted distance, and give 0.26 eV to phonons, so the emission peaks at 0.32 eV. Of that relaxation, 0.05 eV is the correction for the cell's size, mostly for the ions' polarisation beyond it. The motion and its forces are only those within the cell. By the forces that set off that motion, the phonons' mean energy is 13 meV, and so the Huang–Rhys factor is 20. That makes the band 0.14 eV wide at half its height in the cold, and 0.27 eV at 300 K. The two states' parabolas cross 0.10 eV up, which is the classical barrier to capture without light. Any error in HSE06's gap passes into these energies. Stiff modes rule the phonons' mean energy, so the Huang–Rhys factor is a lower bound. In our tests in GaN, this method's emission peaks were 0.15 to 0.9 eV too low.", "At a charge of −2 and −3, where it isn't stable, the last carriers may be the band's own, which only so small a cell holds near the defect. The charge 0 is stable by only 0.02 eV, which is within this method's error, so it may not be stable at all. Only the nearest neighbours are listed, so longer bonds may be left out.", "The remaining notes are on the crystal's structure and ground state.", "At its size, the gap in r²SCAN+rVV10 is typically 20 to 40% too narrow, by our tests, and can be under half the real one."]}, "run_times": {"this_property": ["Our DFT code, r²SCAN single point (18 atoms, 18 k-points): 29 s on 4 vCPUs (AMD EPYC).", "Our DFT code, r²SCAN single point (18 atoms, 80 k-points): 26 s on 16 vCPUs (AMD EPYC).", "Our DFT code, r²SCAN single point with band energies, 2 runs (18 atoms, 48 k-points): 47 s (bands at 21 k-points) and 56 s (bands at 108 k-points) on 16 vCPUs (AMD EPYC).", "Our DFT code, r²SCAN single point with band energies (18 atoms, 40 k-points, bands at 4 k-points): 43 s on 4 vCPUs (AMD EPYC).", "Our DFT code, HSE06 single point with band energies (18 atoms, 32 k-points, bands at 5 k-points): 5.3 min on 32 vCPUs (AMD EPYC).", "Our DFT code, r²SCAN DFPT Γ-point phonons, permittivity and Born charges with their ground state (18 atoms, 80 k-points, 196-point k-mesh for the density and further k-points of its own for the field's response): 11 min on 16 vCPUs (AMD EPYC).", "pydefect, finite-size charge corrections, 26 runs: 2 to 3 s each on 4 vCPUs (AMD EPYC), summing to 59 s.", "Its runs, timed or not, include those on the perfect crystal, and any on an element, but not those behind its hull of competing phases."]}}